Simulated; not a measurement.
{"formula": "Hf2NiAs2", "space_group": "P6_3/mmc", "property": "plasma frequency and Fermi velocity", "method": {"name": "r²SCAN", "program": "The DFT code and BoltzTraP2 26.3.1", "known_error": "In our tests on 28 metals, its plasma frequencies missed the measured ones by 13% in the median and were mostly too high, most of all in the magnets Fe and FeSn, at 1.7 and 2.6 times the measured."}, "notes": ["BoltzTraP2 interpolated the bands from 1664 irreducible k-points. The sums over the Fermi surface are at 300 K, without spin–orbit coupling. The plasma frequency is Drude's, unscreened. All electrons are taken to have one mean free path λ, which isn't calculated. Correlations that make electrons heavier are left out."], "structure": {"cell": {"a": 3.889, "c": 12.98}, "sites": [["Hf", "4f", "1/3", "2/3", 0.6124], ["Ni", "2b", 0, 0, 0.25], ["As", "2a", 0, 0, 0], ["As", "2c", "1/3", "2/3", 0.25]], "relaxed_in": "r²SCAN", "starting_structure": "a calculated one from the Open Quantum Materials Database"}, "values": {"plasma_frequency_eV": 2.4, "rms_fermi_velocity_1e5_m_per_s": 5.49, "resistivity_times_mean_free_path_1e-16_ohm_m2": 48.7, "lowest_plasma_frequency_eV": 2.39, "highest_plasma_frequency_eV": 2.41, "resistivity_times_mean_free_path_along_best_axis_1e-16_ohm_m2": 48.2, "resistivity_times_mean_free_path_along_worst_axis_1e-16_ohm_m2": 48.9}, "ground_state": {"method": "r²SCAN", "program": "dft", "energy_above_hull_meV_per_atom": 11, "magnetic_order": "none"}, "notes_on_the_results": {"notes": ["The plasma frequency is 2.41 eV in the ab plane and 2.39 along c, with a root mean square of 2.40. On their own k-mesh, these sums have 0.12 states per eV and atom at the Fermi level.", "The resistivity times λ is 48.9 × 10⁻¹⁶ Ω m² in the ab plane and 48.2 along c, with a harmonic mean of 48.7."]}, "run_times": {"this_property": ["r²SCAN single point with band energies, 2 runs (10 atoms, 300 k-points): 19 s (bands at 57 k-points) and 34 s (bands at 99 k-points) on 4 vCPUs (AMD EPYC).", "r²SCAN single point with band energies, 8 runs (10 atoms, 300 k-points): from 15 s (bands at 244 k-points) to 26 s (bands at 832 k-points) on 16 vCPUs (AMD EPYC), summing to 3.0 min.", "BoltzTraP2, band interpolation and Boltzmann transport, 5 runs (10 atoms, 8 bands): from 5 s (57 irreducible k-points) to 33 s (1,664 irreducible k-points) on 4 vCPUs (AMD EPYC), summing to 58 s.", "Together these used 56 vCPU-minutes."]}}